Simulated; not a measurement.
{"material": "amorphous Si₇₉Al₁₆B₅ oxide", "family": "silicate glasses and oxynitrides", "design": {"base": "Si", "second": "Al", "second_percent": 16, "third": "B", "third_percent": 5, "fourth": null, "fourth_percent": 0, "nitrogen": 0}, "nominal_atomic_percent": {"Al": 5.53, "B": 1.73, "O": 65.46, "Si": 27.29}, "method": "One cell of this glass, which learned potentials quenched from the melt and DFT then relaxed. One cell's values scatter about the glass's. Springs kept the hot anions from pairing. So fast a quench leaves more disorder than a real glass has, and the composition may really crystallise or unmix. VASP then calculated the cells in r²SCAN+rVV10 at one k-point, without spin. A cell counts as relaxed if no force is over 0.15 eV/Å. A learned potential proposes how the ions follow a strain or a field, and directions in which it slides are pinned. That can leave one cell's modulus a fifth too high. The moduli are Voigt's averages, an upper bound. Neighbours are counted within 1.32 times the cation's usual distance to its three nearest anions, and their means are over the cations. The mean bond length averages each kind of bond's median. The formation energy is from the elements' crystals and molecules, whose runs had their own cutoff and k-meshes, with no correction. The electrons' responses are plain r²SCAN's. The spectrum is of independent electrons on a finer mesh, with the empty bands raised by HSE06's shift. Tauc's line is fitted where α is 30,000 to 200,000 per cm, and no gap is given where it ends well below the cells' lowest transitions. The index is at 633 nm, from ε∞ in a finite field, with that spectrum's dispersion.", "check_against_measurements": {"summary": "Against measurements on dense films and bulk glasses of oxides and oxynitrides, this method's mean error, and its root-mean-square error in a change, were: density 1% low and 5% (45 cases); Young's modulus 18% low and 21% (29 cases); index 1% high and 3% (34 cases); dielectric constant κ 3% low and 37% (76 cases); Tauc gap 13% low and 23% (31 cases, and 1 with no value). Over amorphous materials of all sorts, they were 1% high and 2% for 50 bond lengths, and 1% high and 13% for 53 coordination numbers. No formation energy or thermal conductivity was compared.", "properties": {"density": {"bar": "met", "least_change_taken_as_resolved": "12%"}, "Young's modulus": {"bar": "missed, with an error in a change of 21% (23% among films), against a bar of 11% and 64% for predicting no change", "least_change_taken_as_resolved": "26%"}, "refractive index": {"bar": "missed, with an error in a change of 4.1% among films, against a bar of 3.5% and 19% for predicting no change", "least_change_taken_as_resolved": "7%"}, "dielectric constant κ": {"bar": "missed, with an error in a change of 37% (45% among films), against a bar of 15% and 90% for predicting no change", "least_change_taken_as_resolved": "57%"}, "Tauc gap": {"bar": "missed, with an error in a change of 23%, against a bar of 9% and 39% for predicting no change", "least_change_taken_as_resolved": "26%"}, "mean bond length": {"bar": "missed, with an error in a change of 2.7% among films, against a bar of 2% and 22% for predicting no change", "least_change_taken_as_resolved": "4%"}, "mean coordination number": {"bar": "missed, with an error in a change of 13% (15% among films), against a bar of 10% and 69% for predicting no change", "least_change_taken_as_resolved": "17%"}}}, "atoms_in_the_cell": {"Al": 6, "B": 2, "O": 66, "Si": 27}, "density_g_per_cm3": 2.068, "youngs_modulus_gpa": 60.575, "mean_coordination": 3.943, "mean_bond_length_angstrom": 1.63, "formation_energy_ev_per_atom": -2.944, "bulk_modulus_gpa": 36.608, "shear_modulus_gpa": 24.74, "failures": [], "structure_from_the_learned_potential": {"cubic_cell_side_angstrom": 11.717, "positions_angstrom": {"Al": [[7.309, 5.225, 7.598], [11.211, 0.038, 3.38], [0.535, 9.733, 4.69], [10.37, 10.147, 7.348], [2.984, 4.209, 7.185], [7.721, 5.655, 1.192]], "B": [[10.533, 1.018, 8.048], [3.293, 6.371, 11.115]], "O": [[3.518, 10.736, 3.654], [7.138, 9.756, 2.041], [5.931, 8.489, 10.626], [5.846, 5.339, 6.623], [4.886, 2.968, 10.516], [8.326, 6.612, 7.792], [4.221, 10.156, 9.227], [10.375, 6.386, 9.483], [10.864, 9.951, 3.638], [6.38, 8.082, 4.101], [2.467, 8.539, 7.304], [0.369, 9.865, 6.449], [5.171, 5.709, 4.094], [6.539, 4.457, 0.182], [2.84, 9.454, 1.543], [2.265, 3.02, 10.674], [4.059, 7.987, 3.175], [11.151, 4.246, 3.158], [7.824, 10.305, 11.222], [8.112, 3.855, 6.901], [2.936, 1.536, 4.603], [2.732, 10.969, 6.098], [10.596, 11.456, 8.477], [1.761, 8.802, 3.989], [6.488, 3.453, 4.822], [3.011, 5.918, 7.415], [2.045, 3.867, 3.643], [6.768, 9.63, 8.737], [1.146, 3.637, 1.229], [9.37, 10.764, 6.071], [2.246, 10.198, 10.936], [3.344, 0.798, 9.888], [10.983, 6.142, 0.405], [2.172, 5.601, 11.376], [9.074, 3.469, 4.468], [8.573, 0.254, 1.37], [4.297, 7.609, 5.735], [10.74, 4.015, 10.627], [1.038, 11.455, 4.233], [8.692, 4.981, 2.378], [10.443, 1.344, 6.722], [11.228, 0.529, 1.774], [10.144, 8.566, 7.941], [11.091, 7.666, 2.5], [1.802, 10.849, 8.5], [10.212, 1.47, 11.373], [9.506, 2.609, 1.915], [8.383, 2.975, 10.334], [3.485, 3.054, 8.344], [10.548, 2.108, 8.89], [10.009, 0.839, 4.221], [3.25, 7.733, 11.146], [9.64, 9.589, 1.314], [8.631, 5.432, 11.281], [0.922, 8.134, 0.458], [1.714, 3.404, 6.252], [1.224, 5.991, 2.232], [8.784, 8.286, 3.433], [3.801, 3.988, 0.896], [3.974, 3.854, 5.545], [7.994, 1.437, 5.743], [8.592, 8.102, 10.021], [6.813, 4.867, 9.269], [7.079, 7.152, 1.666], [4.744, 7.748, 8.304], [4.485, 5.727, 10.854]], "Si": [[9.336, 7.43, 8.705], [5.305, 8.973, 9.173], [10.067, 8.863, 2.687], [3.052, 9.238, 3.118], [0.264, 6.975, 1.361], [2.637, 11.673, 4.64], [9.584, 3.804, 3.0], [7.395, 9.143, 10.194], [9.405, 0.616, 5.69], [2.573, 3.094, 4.948], [3.497, 2.41, 9.789], [8.251, 10.432, 1.051], [10.289, 5.54, 10.825], [5.455, 4.602, 5.264], [2.911, 10.97, 9.679], [7.931, 3.053, 5.538], [2.291, 4.038, 0.194], [7.582, 4.337, 10.508], [2.321, 8.879, 0.142], [1.894, 10.026, 7.131], [9.89, 1.215, 1.209], [4.978, 7.312, 4.316], [0.923, 4.435, 2.632], [3.626, 7.379, 7.186], [7.287, 8.3, 2.791], [9.995, 2.604, 10.281], [4.917, 4.279, 11.465]]}}, "structure_relaxed_by_dft": {"cubic_cell_side_angstrom": 11.706, "positions_angstrom": {"Al": [[7.296, 5.231, 7.591], [11.215, 0.026, 3.37], [0.54, 9.712, 4.688], [10.372, 10.135, 7.342], [2.963, 4.204, 7.18], [7.712, 5.664, 1.184]], "B": [[10.522, 1.023, 8.027], [3.278, 6.378, 11.096]], "O": [[3.528, 10.719, 3.649], [7.133, 9.765, 2.067], [5.924, 8.458, 10.624], [5.836, 5.345, 6.617], [4.894, 2.974, 10.508], [8.318, 6.615, 7.779], [4.213, 10.137, 9.236], [10.367, 6.369, 9.472], [10.865, 9.937, 3.629], [6.368, 8.075, 4.117], [2.46, 8.532, 7.301], [0.366, 9.857, 6.444], [5.16, 5.698, 4.087], [6.532, 4.475, 0.182], [2.84, 9.447, 1.535], [2.275, 3.019, 10.658], [4.059, 7.967, 3.154], [11.145, 4.259, 3.162], [7.808, 10.284, 11.226], [8.097, 3.861, 6.891], [2.938, 1.533, 4.603], [2.731, 10.951, 6.091], [10.595, 11.451, 8.463], [1.767, 8.79, 3.982], [6.475, 3.446, 4.826], [2.995, 5.911, 7.409], [2.047, 3.855, 3.633], [6.766, 9.613, 8.74], [1.135, 3.638, 1.221], [9.356, 10.75, 6.073], [2.224, 10.205, 10.926], [3.36, 0.799, 9.881], [10.979, 6.128, 0.411], [2.158, 5.601, 11.355], [9.062, 3.46, 4.453], [8.586, 0.253, 1.373], [4.271, 7.601, 5.721], [10.732, 4.002, 10.626], [1.044, 11.433, 4.229], [8.683, 4.974, 2.361], [10.452, 1.337, 6.69], [11.244, 0.518, 1.763], [10.145, 8.561, 7.95], [11.072, 7.64, 2.511], [1.802, 10.852, 8.491], [10.207, 1.455, 11.348], [9.534, 2.61, 1.902], [8.366, 2.975, 10.347], [3.497, 3.052, 8.326], [10.484, 2.122, 8.856], [10.001, 0.821, 4.2], [3.228, 7.742, 11.119], [9.624, 9.557, 1.318], [8.627, 5.435, 11.273], [0.905, 8.141, 0.465], [1.701, 3.398, 6.244], [1.242, 5.994, 2.23], [8.773, 8.283, 3.457], [3.793, 4.0, 0.899], [3.961, 3.856, 5.545], [7.991, 1.435, 5.741], [8.585, 8.08, 10.025], [6.815, 4.875, 9.259], [7.081, 7.161, 1.67], [4.742, 7.738, 8.29], [4.476, 5.734, 10.84]], "Si": [[9.331, 7.421, 8.703], [5.299, 8.956, 9.172], [10.056, 8.843, 2.697], [3.056, 9.223, 3.107], [0.266, 6.97, 1.365], [2.645, 11.658, 4.634], [9.585, 3.807, 2.989], [7.385, 9.12, 10.198], [9.399, 0.61, 5.671], [2.568, 3.09, 4.944], [3.51, 2.411, 9.773], [8.244, 10.421, 1.062], [10.286, 5.529, 10.82], [5.442, 4.597, 5.264], [2.908, 10.967, 9.675], [7.924, 3.051, 5.531], [2.285, 4.04, 0.188], [7.572, 4.343, 10.505], [2.304, 8.884, 0.137], [1.891, 10.02, 7.131], [9.905, 1.209, 1.201], [4.966, 7.301, 4.311], [0.928, 4.439, 2.628], [3.616, 7.369, 7.181], [7.278, 8.302, 2.808], [9.976, 2.599, 10.27], [4.91, 4.289, 11.455]]}}, "run_times": ["melt and quench on the learned potential PET-MAD-S 1.6 (with VASP's single points, to correct its pressure), 6 runs (99 to 101 atoms): 4,216 to 5,061 s each on 4 vCPUs (AMD EPYC, Intel Xeon).", "r²SCAN+rVV10 relaxation in VASP, 6 runs (99 to 101 atoms): 217 to 698 s each on 16 vCPUs (AMD EPYC, Intel Xeon).", "r²SCAN response to a field in VASP, 4 runs (99 to 101 atoms): 710 to 1,793 s each on 16 vCPUs (AMD EPYC, Intel Xeon).", "r²SCAN response to a field in VASP (again, by damped steps, as the Born charges had missed their sum rule), 3 runs (99 to 101 atoms): 1,418 to 2,571 s each on 16 vCPUs (AMD EPYC, Intel Xeon).", "r²SCAN+rVV10 force constants in VASP, 4 runs (99 to 101 atoms): 235 to 645 s each on 16 vCPUs (AMD EPYC, Intel Xeon).", "r²SCAN+rVV10 elastic constants in VASP, 6 runs (99 to 101 atoms): 856 to 1,296 s each on 16 vCPUs (AMD EPYC, Intel Xeon).", "HSE06 levels in VASP, 4 runs (99 to 101 atoms): 149 to 161 s each on 16 vCPUs (AMD EPYC).", "r²SCAN optical spectrum in VASP, 4 runs (99 to 101 atoms): 301 to 607 s each on 16 vCPUs (AMD EPYC, Intel Xeon)."]}